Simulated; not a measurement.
{"formula": "Sr2Ir3PdSi4", "space_group": "P-4m2", "property": "optical response and colour of a metal", "method": {"name": "r²SCAN", "program": "dft", "known_error": "In our tests on 21 metals, its reflectance near 633 nm missed the measured one by 4 percentage points in the median, but by 19 to 28 in copper, TiN and AuAl₂, and in an earlier test by 38 in VN."}, "notes": ["The spectrum is that of independent particles, without local fields or spin–orbit coupling. The free electrons' damping isn't calculated, but taken as 0.1 eV. The transitions between bands are smeared by 0.1 eV, and their lifetimes, which would smooth peaks and dips, are left out.", "A reflectance is a flat surface's at normal incidence, and the colour is that of its mirror reflection in daylight. They and ε are means over polarisations. The film is free-standing and has that mean ε, and the sunlight is AM1.5G. The sphere is far smaller than the wavelength, and a value for a range is a mean over photon energy.", "The lowest plasmon is taken as the first energy at which ε₁ rises through zero with an ε₂ under 2, or under 5 if that zero is sharp. The strongest peak of energy loss can lie far higher. Over 8 eV ε₁ often grazes zero, so the plasmon can be many eV wide, and another zero could have counted. Its energy hasn't been tested against measurement."], "values": {"unscreened_plasma_energy_of_free_electrons_eV": 3.89, "least_unscreened_plasma_energy_over_polarisations_eV": 1.94, "polarisation_of_plasmon_and_onset": "across c", "lowest_plasmon_eV": 16.92, "interband_onset_eV": null, "reflectance_percent": {"450 nm": 49, "550 nm": 55, "633 nm": 67, "650 nm": 69}, "permittivity_at_633_nm": {"ε1": -10, "ε2": 11}, "interband_ε2": {"0.5 eV": 78, "0.75 eV": 57, "1 eV": 44, "1.25 eV": 37, "1.5 eV": 24, "2 eV": 9.9, "3 eV": 7.3, "5 eV": 4.9}, "plasmonic_quality_−ε1/ε2_at_633_nm": 0.96, "colour_CIELAB": {"L*": 80, "a*": 6, "b*": 9, "C*": 10}, "sunlight_absorbed_by_an_opaque_piece_percent": 35, "daylight_through_a_10_nm_film_percent": 40, "width_of_hyperbolic_range_eV": 0.0, "absorption_of_a_small_sphere_in_water_um2_per_um3": {"400 to 700 nm": 27, "700 to 1350 nm": 4.4}, "mean_interband_ε2_from_800_to_2500_nm": 46}, "structure": {"cell": {"a": 4.236, "c": 9.923}, "sites": [["Sr", "2g", 0, 0.5, 0.2538], ["Ir", "1a", 0, 0, 0], ["Ir", "2g", 0, 0.5, 0.6244], ["Pd", "1b", 0.5, 0.5, 0], ["Si", "1c", 0.5, 0.5, 0.5], ["Si", "1d", 0, 0, 0.5], ["Si", "2g", 0, 0.5, 0.8732]], "relaxed_in": "r²SCAN", "starting_structure": "a calculated one from the Alexandria database"}, "ground_state": {"method": "r²SCAN", "program": "dft", "energy_above_hull_meV_per_atom": 84, "magnetic_order": "none"}, "notes_on_the_results": {"notes": ["The free electrons' plasma energy is 3.89 eV (4.6 across c and 1.9 along c). The plasmon is given for light polarised across c, where the crystal conducts best. That polarisation's ε₁ first rises through zero at 3.25 eV, but with an ε₂ of 7.0 that is too damped to count as a plasmon. The lowest zero that is sharp, or has little loss, is the plasmon at 16.92 eV.", "For light polarised across c, the ε₂ of the transitions between bands is already over 1 at 0.3 eV, the lowest energy that is looked at, so no onset is given. A clear window, in which it stays under 1 just above the plasmon, is looked for only where the plasmon lies under 5 eV.", "At 633 nm, by axis, ε is −7.2 + 10i across c and −16 + 11i along c. Depending on the polarisation, it reflects 61% across c and 77% along c, a contrast of 16 points.", "The absorption of a small sphere of it in water has no strong, clear peak between 0.5 and 5 eV. The sphere's plasmon needs ε₁ near −3.5 and a small ε₂.", "From 0.3 eV, the lowest energy that is looked at, to 0.95 eV, ε₁ is negative for one polarisation and positive for another, and that is the widest of several such stretches. But to count as hyperbolic it has to be larger in size than ε₂ in both, and no such range is 0.05 eV wide. Within that stretch it comes nearest at 0.52 eV, where ε is −70 + 88i across c and 32 + 83i along c."]}, "run_times": {"this_property": ["r²SCAN single point with independent-particle optics (10 atoms, 300 k-points, 75-point k-mesh for the optics, 140 bands, k·p interpolation between the k-points): 68 s on 4 vCPUs (AMD EPYC)."]}}